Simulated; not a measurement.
{"formula": "Ta2CTe2", "space_group": "P-3m1", "property": "electric field gradients and quadrupole couplings", "method": {"name": "r²SCAN+rVV10", "program": "dft", "known_error": "In our tests on 74 crystals, 83 quadrupole couplings of various elements lay typically 10% from the measured ones, and within 25% four times in five, though small ones can be far off."}, "notes": ["The gradients are for atoms at rest. Vzz is the tensor's principal value of largest size. A coupling is the size of eQVzz/h, for the isotope's tabulated quadrupole moment Q (Stone, IAEA, INDC(NDS)-0833, 2021).", "Spin–orbit coupling is left out, which can move the gradients at and beside Ta and Te. In our tests it moved some heavy elements' by next to nothing, and Bi's in Bi₂Se₃ by over half."], "caution": "Some of these results are doubtful; see the notes after them.", "values": {"sites": {"Ta": {"Vzz_1e21_V_per_m2": -4.42, "asymmetry": 0.0, "Vzz_axis": "along c", "isotope": "181Ta", "quadrupole_coupling_size_MHz": 339, "highest_NQR_line_MHz": 72.6}, "C": {"Vzz_1e21_V_per_m2": -0.06, "asymmetry": 0.0}, "Te": {"Vzz_1e21_V_per_m2": -14.2, "asymmetry": 0.0}}}, "structure": {"cell": {"a": 3.419, "c": 9.741}, "sites": [["Ta", "2d", "1/3", "2/3", 0.1127], ["C", "1a", 0, 0, 0], ["Te", "2d", "1/3", "2/3", 0.6815]], "relaxed_in": "r²SCAN+rVV10", "starting_structure": "a calculated one from the Open Quantum Materials Database"}, "ground_state": {"method": "r²SCAN+rVV10", "program": "dft", "energy_above_hull_meV_per_atom": 0, "magnetic_order": "none"}, "notes_on_the_results": {"notes": ["By Löwdin's projections, Ta's d orbitals hold 3.97 electrons, and dxy + dx²−y² − (dxz + dyz)/2 − dz² is −0.05, with z along the axis of Vzz. These counts move charge from anions to cations, so they compare only between sites with like neighbours, and to about 0.03 electron. A positive imbalance makes Vzz more positive, but uneven p orbitals, which aren't counted, often outweigh it.", "At C and Te, a coarser mesh of k-points may change the gradient by up to a quarter, or by 0.04 × 10²¹ V/m² where it is small."]}, "run_times": {"this_property": ["r²SCAN+rVV10 single point with electric field gradients, 2 runs (5 atoms): 8 s (2,541 k-points) and 16 s (4,608 k-points) on 16 vCPUs (AMD EPYC).", "r²SCAN+rVV10 single point (5 atoms, 900 k-points): 20 s on 4 vCPUs (AMD EPYC).", "Together these used 7.7 vCPU-minutes."]}}